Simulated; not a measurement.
{"formula": "Ba3Pd2Ag4", "space_group": "C2/m", "property": "plasma frequency and Fermi velocity", "method": {"name": "r²SCAN", "program": "The DFT code and BoltzTraP2 26.3.1", "known_error": "In our tests on 28 metals, its plasma frequencies missed the measured ones by 13% in the median and were mostly too high, most of all in the magnets Fe and FeSn, at 1.7 and 2.6 times the measured."}, "notes": ["BoltzTraP2 interpolated the bands from 642 irreducible k-points. The sums over the Fermi surface are at 300 K, without spin–orbit coupling. The plasma frequency is Drude's, unscreened. All electrons are taken to have one mean free path λ, which isn't calculated. Correlations that make electrons heavier are left out."], "values": {"plasma_frequency_eV": 3.68, "rms_fermi_velocity_1e5_m_per_s": 6.52, "resistivity_times_mean_free_path_1e-16_ohm_m2": 24.5, "lowest_plasma_frequency_eV": 2.81, "highest_plasma_frequency_eV": 4.11, "resistivity_times_mean_free_path_along_best_axis_1e-16_ohm_m2": 19.7, "resistivity_times_mean_free_path_along_worst_axis_1e-16_ohm_m2": 42.3}, "structure": {"cell": {"a": 12.017, "b": 4.738, "c": 9.294, "beta": 105.8}, "sites": [["Ba", "2a", 0, 0, 0], ["Ba", "4i", 0.3281, 0, 0.3425], ["Pd", "4i", 0.3926, 0, 0.7237], ["Ag", "4i", 0.0497, 0, 0.3821], ["Ag", "4i", 0.2782, 0, 0.9399]], "relaxed_in": "r²SCAN", "starting_structure": "a calculated one from the Alexandria database"}, "ground_state": {"method": "r²SCAN", "program": "dft", "energy_above_hull_meV_per_atom": 33, "magnetic_order": "none"}, "notes_on_the_results": {"notes": ["The plasma frequency is 4.11 eV along b, 3.98 at 13° from [10−1] and 2.81 at 2° from [101], with a root mean square of 3.68. On their own k-mesh, these sums have 0.34 states per eV and atom at the Fermi level.", "The resistivity times λ is 19.7 × 10⁻¹⁶ Ω m² along b, 20.8 at 13° from [10−1] and 42.3 at 2° from [101], with a harmonic mean of 24.5."]}, "run_times": {"this_property": ["r²SCAN single point with band energies, 5 runs (9 atoms, 200 k-points): from 11 s (bands at 86 k-points) to 25 s (bands at 320 k-points) on 16 vCPUs (AMD EPYC), summing to 89 s.", "BoltzTraP2, band interpolation and Boltzmann transport, 3 runs (9 atoms): from 6 s (4 bands, 86 irreducible k-points) to 7 s (5 bands, 224 irreducible k-points) on 4 vCPUs (AMD EPYC), summing to 19 s.", "Together these used 25 vCPU-minutes."]}}